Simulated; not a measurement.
{"formula": "RbMnSnBr5", "space_group": "C2/c", "property": "magnetocrystalline anisotropy and orbital moments", "method": {"name": "r²SCAN with spin–orbit coupling, in the projected form, by second variation", "program": "dft", "known_error": "On insulators with first-row d³ or high-spin d⁵ ions in our tests, it missed the measured anisotropy by up to 0.35 meV per magnetic atom. On eight of those in the DFT code, second variation missed by up to 0.13 meV, which was half of that crystal's measured value, and gave the wrong sign for one with a tiny anisotropy. r²SCAN has no unique form for spins that can tilt. On 60 random magnets with small cells, in the DFT code but with older PAW data and coarser k-meshes, the spin–orbit part in its multicollinear form, which we trust less, differed from the projected form's by a median of 21%, and had the other sign for 6. In the projected form, second variation came within 10% of self-consistent runs for 56 of the 58 of those that had both."}, "notes": ["Spin–orbit coupling is added to the collinear state by second variation. In r²SCAN the spin moments within atomic spheres are Mn ±4.37 μB. This calculation leaves out the U, so its moments and gap differ from the ground state's. Without spin–orbit coupling, and on a rough k-mesh, the gap is about 2.7 eV.", "The anisotropy is for 0 K, and includes the dipolar energy. We haven't tested the orbital moments against measurements.", "The remaining notes are on the crystal's structure and ground state.", "In our tests on five chlorides and bromides, the gap in r²SCAN with a U was up to 1.5 eV too narrow.", "r²SCAN+U+rVV10 can choose the wrong magnetic order, or give one to a crystal that really has none."], "caution": "Some of these results are doubtful; see the notes after them.", "structure": {"cell": {"a": 9.472, "b": 12.869, "c": 10.282, "beta": 113.13}, "sites": [["Rb", "4e", 0, 0.3557, 0.25], ["Mn", "4e", 0, 0.6845, 0.25], ["Sn", "4a", 0, 0, 0], ["Br", "4e", 0, 0.0964, 0.25], ["Br", "8f", 0.1257, 0.2099, 0.6204], ["Br", "8f", 0.1773, 0.4286, 0.9494]], "relaxed_in": "r²SCAN+U+rVV10 (U = 1.7 eV on Mn)", "starting_structure": "a calculated one from the Alexandria database"}, "values": {"anisotropy_constant_MJ_per_m3": 0.021, "anisotropy_energy_meV_per_magnetic_atom": 0.039, "easy_axis": "[1 0 0.20]", "hard_axis": "[0.21 0 1]", "direction_is_clear_of_the_known_error": false, "orbital_moments_μB": {"spins along [1 0 0.20]": {"Mn": 0.015}, "spins along b": {"Mn": 0.014}}}, "ground_state": {"method": "r²SCAN+U+rVV10", "program": "dft", "energy_above_hull_meV_per_atom": 77, "magnetic_order": "antiferromagnetic"}, "notes_on_the_results": {"notes": ["In the calculated order, spins are opposed in all of the Mn–Mn pairs at 5.71 Å and in all at 7.00 Å. The real crystal's pattern can be another.", "The easiest direction comes out as [1 0 0.20]. Spins along b cost 0.0386 meV per magnetic atom more, and along [0.21 0 1], the hardest, 0.1312. The barrier between the first two is K = 0.0215 MJ/m³, to within about 0.0147 from the k-points and their smearing. K is too near its error, so which direction is easier isn't settled.", "In meV per magnetic atom, the energy along b less that along [1 0 0.20] is made of +0.043 from spin–orbit coupling in second variation and −0.004 from the dipolar fields between the atoms (without a sample's shape). Half the change in each element's spin–orbit energy is Rb +0.001, Mn +0.026, Sn −0.002, Br +0.018. That splits what two elements cause together equally between them, and would add up to the first part if second order were exact.", "Orbital moments are means over a site's atoms, projected on orthogonalised (Löwdin) atomic orbitals, in second variation, and positive where parallel to the atom's spin.", "The dipolar part is summed over the spin density of the run without spin–orbit coupling. It leaves out each atom's field on itself, taking an atom to be all the points that lie nearest to it.", "In its projected form, r²SCAN sees the spin density only along the direction that is being tested, so a tilt of the spins away from that direction has no exchange field.", "The finest k-mesh has 216 points, with a smearing of 0.05 eV. The directions are compared by their free energies at that smearing. The PAW data and the cutoff, of 528 eV, are the defaults of the DFT code."]}, "run_times": {"this_property": ["r²SCAN single point (16 atoms, 3×3×3 k-mesh, spin-polarised): 36 s on 4 vCPUs (Intel Xeon).", "NumPy and SciPy, dipolar sum over the spin density: 24 s on 4 vCPUs (Intel Xeon).", "r²SCAN single point with force-theorem magnetic anisotropy, continued from the converged state (16 atoms, 3×3×3 k-mesh, 6×6×6 k-mesh for the non-self-consistent bands, spin-polarised): 4.5 min on 4 vCPUs (Intel Xeon).", "Together these used 22 vCPU-minutes."]}}